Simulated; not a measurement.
{"property": "XPS core-level shifts at a defect", "host": "silicon", "formula": "Si", "space_group": "Fd-3m", "defect": "Sn on a site of Si next to an interstitial H", "symbol": "Sn_Si–H_i(-1)", "charge": -1, "series": ["Core-level shifts of Sn in silicon", "Core-level shifts of the host's atoms around a guest on a site of Si next to an interstitial H in silicon"], "method": "Every value is calculated by DFT, and not measured, in the plane-wave PAW program VASP 6.6.1. The cell has 216 sites, on a lattice from r²SCAN in our DFT code, with one mean-value k-point, a cutoff of 320 eV and the PAW files H, Si_GW and Sn_d. The start is the lowest state of this charge in an earlier search of many sites, shapes and spins, in r²SCAN and HSE06. Its relaxation is in the meta-GGA r²SCAN, as a closed shell. That state's bonds, charges and core levels are used to choose at most three atoms, within 5.5 Å of the defect. On that structure, r²SCAN, the screened hybrid HSE06 and the GGA PBEsol give each one's binding energy as the difference of two total energies (ΔSCF), without and with a whole core hole. Its electron leaves the cell, the valence electrons relax, and the atoms and the other core electrons are held. The hole has no spin, and there is no spin–orbit coupling. Such an energy holds a constant of the PAW file, so only its shift is given, from a reference in the same supercell. Our own code aligns each cell with the perfect one by its far atoms' core levels, and takes out the potential of a charged defect's images, as Kumagai and Oba's point charges (Phys. Rev. B 89, 195205) in the crystal's calculated static permittivity. The warm-ups start from neutral atoms' density, which in a charged cell draws a harmless warning from VASP's mixer (BRMIX).", "definitions": "A positive shift is to a higher binding energy. It's that between two peaks of one sample, with one Fermi level, in the limit of few defects. A defect that moves the Fermi level also moves all the peaks together, which isn't counted. A charged defect's own potential is counted, with no screening by free carriers or by a nearby defect of the other sign. The initial-state part is from the Kohn–Sham core level in the ground state, and the screening part is the rest, which is negative where the electrons screen the hole better than at the reference. The final state is the one that an SCF with a closed shell reached, and there are no satellites, widths or intensities. Few atoms lie beside a dilute defect, so a shift doesn't show that its peak could be seen. A small v is a vacancy.", "lab_check": "This method missed its lab check, whose mark was a mean miss of 25%. On 36 shifts of a host's atom with one or two known bonds changed, r²SCAN's mean miss was 0.63 eV, or 56% of the measured shifts' mean size (59% in HSE06 and 52% in PBEsol). Of the 34 that were measured at 0.3 eV or more, it gave 33 the right sign and 1 almost no shift, but it gave the smaller shift of Si–H in silicon the wrong sign. All are lines of O, C, Si, Ge or As, so no metal's line was checked, and none was measured at a lone defect in a bulk crystal. They are of the same bond at a surface, at an interface or in a film, where its strain, screening and charge differ. Our shift was too large in 13 of the 14 where our defect was charged (mostly O–H), and too small in 15 of the 22 where it was neutral. On 6 shifts between two forms of a guest, mostly in heavily doped or implanted samples, r²SCAN's mean miss was 2.55 eV (89%), with every sign right. Most of that miss is from two shifts in SiO₂ between forms of opposite charge, which it made about 2.5 times too large.", "known_error": "In our tests in r²SCAN, a cell about twice as large moved 35 shifts at 16 charged defects by a mean 0.02 eV (1.5% of their mean size) and at most 0.08, and 12 shifts at 6 neutral ones by a mean 0.04 eV (6%) and at most 0.15, at a deep defect in silicon. A cutoff of 600 eV with harder PAW files for the light elements moved 20 shifts by a mean 0.01 eV (0.7%). Like atoms' core levels in the perfect cells differ by up to 0.04 eV, and mostly by under 0.01, so a shift of under 0.1 eV means little. Searching 61 defects again, with three times the random moves, found a lower state at 7 of their 183 stable charges (4%).", "notes": ["H has no core level.", "With one k-point, atoms that should be alike beside a deep defect in silicon can differ in their places and shifts, and the most shifted of them is the one given. ", "In our tests on a few gas molecules, the frozen core of this PAW file for Si made Si 2p shifts about 10% larger than all-electron ΔSCF's in PySCF with bonds to F or Cl, and about 20% with bonds to O."], "lines": [{"line": "Sn 3d", "atom": "Sn2", "which": "the defect's own Sn", "neighbours_in_r²SCAN": "4 Si at 2.56 to 2.70 Å", "against": "the line of Sn_Si(0) in the same crystal", "shift_eV": {"r²SCAN": -0.71, "HSE06": -0.73, "PBEsol": -0.63}, "agreement_between_methods": "The three methods agree on the sign. They span 0.10 eV, or 14% of their mean size.", "parts_in_r²SCAN_eV": {"initial_state": -0.62, "screening": -0.09}, "alignment_and_images_included_in_r²SCAN_eV": -0.2, "reference_sites_in_r²SCAN": [{"neighbours": "4 Si at 2.53 Å"}]}, {"line": "Si 2p", "atom": "Si3", "which": "the Si whose bonds the defect changes most, or one of several such, which is on or near a site of its own, 1.6 Å from the nearest part of the defect", "neighbours_in_r²SCAN": "1 H at 1.62 Å, 3 Si at 2.34 Å and 1 Sn at 2.70 Å", "against": "the line of Si in the perfect crystal", "shift_eV": {"r²SCAN": -0.51, "HSE06": -0.52, "PBEsol": -0.48}, "agreement_between_methods": "The three methods agree on the sign. They span 0.04 eV, or 8% of their mean size.", "parts_in_r²SCAN_eV": {"initial_state": -0.5, "screening": -0.01}, "alignment_and_images_included_in_r²SCAN_eV": -0.17, "reference_sites_in_r²SCAN": [{"neighbours": "4 Si at 2.36 Å"}]}], "structure_in_r²SCAN": {"shape": "One H lies between the sites, with 1 Si at 1.62 Å. One Sn lies on a 4-fold site of Si, with 4 Si at 2.56 to 2.70 Å. Those two atoms are 4.32 Å apart.", "largest_force_eV_per_Å": 0.03, "triplet_above_the_closed_shell_at_this_structure_and_k_point_eV": 0.83, "nearest_and_most_shifted_atoms": {"columns": "atom, x, y and z (Å from the defect's middle), and initial-state shift (eV; Si 2p and Sn 3d) from its own site in the perfect crystal, or for one of the defect's own atoms from its reference", "rows": ["H1 -1.246 -1.245 1.246 –", "Sn2 1.246 1.246 -1.246 -0.62", "Si3 -0.311 -0.310 0.311 -0.50", "Si4 -2.726 0.032 2.726 -0.34", "Si5 0.032 -2.726 2.726 -0.34", "Si6 -2.726 -2.726 -0.032 -0.34", "Si7 2.806 -0.049 -2.806 -0.43", "Si8 -0.049 2.806 -2.805 -0.43", "Si9 2.805 2.805 0.049 -0.43", "Si10 -1.401 1.444 1.401 -0.48", "Si11 1.444 -1.400 1.401 -0.48", "Si12 -1.401 -1.400 -1.444 -0.48", "Si13 -1.335 -1.335 4.058 -0.24", "Si14 -1.335 -4.057 1.335 -0.24", "Si15 -4.058 -1.335 1.335 -0.24", "Si16 1.398 -1.362 -4.135 -0.26"]}, "references": {"Sn_Si(0)": "One Sn lies on a 4-fold site of Si, with 4 Si at 2.53 Å."}, "primitive_cell_Å": ["0.0000 2.7221 -2.7221", "-2.7221 -2.7221 0.0000", "0.0000 2.7221 2.7221"], "supercell_matrix": [[-3, -6, -3], [-3, 0, 3], [-3, 0, -3]], "nearest_image_Å": 16.3}, "run_times": ["r²SCAN relaxation in VASP, with core levels and a triplet's single point, 2 runs (216 to 217 atoms): 833 to 972 s each on 16 vCPUs (AMD EPYC).", "r²SCAN relaxation of the perfect cell in VASP, with core levels and Bader charges (216 atoms): 466 s on 16 vCPUs (AMD EPYC).", "r²SCAN single point in VASP, and its Bader charges in critic2 (216 atoms): 447 s on 16 vCPUs (Intel Xeon).", "r²SCAN single points without a core hole and with each, in VASP, from a semilocal warm-up, 3 runs (216 to 217 atoms): 488 to 775 s each on 16 vCPUs (AMD EPYC, Intel Xeon).", "HSE06 single point without a core hole, in VASP, from a semilocal warm-up, 3 runs (216 to 217 atoms): 1,245 to 1,424 s each on 16 vCPUs (AMD EPYC).", "HSE06 single point with a core hole, in VASP, from a semilocal warm-up, 4 runs (216 to 217 atoms): 870 to 1,441 s each on 16 vCPUs (AMD EPYC, Intel Xeon).", "PBEsol single points without a core hole and with each, in VASP, from a semilocal warm-up, 3 runs (216 to 217 atoms): 297 to 494 s each on 16 vCPUs (AMD EPYC).", "PBEsol single point without a core hole, in VASP, from a semilocal warm-up (216 atoms): 156 s on 16 vCPUs (AMD EPYC)."]}